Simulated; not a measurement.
{"what": "the Ge 2p and O 1s XPS lines at a defect", "defect": "a dangling bond on Ge, backed by two Si and one Ge", "place": "1.4 Å into the Si₀.₂₅Ge₀.₇₅ from interface 1, relaxed Si₀.₂₅Ge₀.₇₅(001) under SiO₂", "stack": "SiO₂ on relaxed Si₀.₂₅Ge₀.₇₅(001)", "series": ["XPS lines: the dangling bonds of one stack, in a stack of SiO₂ on relaxed Si₀.₂₅Ge₀.₇₅(001)", "XPS lines: the dangling bond left at site 107 in a stack of SiO₂ on relaxed Si₀.₅Ge₀.₅(001), and in stacks of the same bonding, by the channel's share of Ge"], "model": "The clean cell has 212 atoms and is 11.2 × 11.2 Å in the plane. It repeats 18 Å of Si₀.₂₅Ge₀.₇₅ and 12 Å of amorphous SiO₂, with no vacuum. In the plane the Si₀.₂₅Ge₀.₇₅ has r²SCAN's lattice constant (a = 5.611 Å). The alloy is ordered, but its atoms that bond to the film's anions are all Si, and those that bear H are Ge. Its band edges are those of a 16-atom cell of another order, which in r²SCAN lay within 0.06 eV (about 10% of the gap) of the mean of six random 64-atom ones. The film is one small, fully bonded network of about 2.2 g/cm³, which stands in for the glass. The channel's atoms with one, two and three bonds to O number 5, 2 and 1 at interface 1, and 4, 3 and 2 at interface 2. The cell has the bonds of a model of SiO₂ on relaxed Si₀.₅Ge₀.₅(001). That is one of 48 networks that were annealed by switching bonds under a model of springs, with four H atoms on chosen sorts of site. The learned potential PET-MAD relaxed the lowest, and r²SCAN chose among eight for a low energy, a clean gap, a small field in the channel and a usual density. The cell was aged until 47 anneals and pushes with PET-MAD proposed nothing that r²SCAN put 0.01 eV lower. r²SCAN then relaxed its atoms and its period. A real interface has many local structures, and this is only one. The alloy's order has two planes of pure Ge and two of half Ge in turn, which a trend with depth will follow.", "method": "XPS binding energies by ΔSCF in VASP 6.6.1, with plane waves to 420 eV and PAW potentials, in the screened hybrid HSE06, the meta-GGA r²SCAN and the GGA PBEsol, each self-consistent. A binding energy is the total energy with one core electron taken from one atom, less the ground state's, with the atoms held. The valence electrons relax about the hole. The hole is spherical and has no spin, and the other core electrons are frozen, so there are no multiplets, spin–orbit splittings, satellites or widths. The structures were relaxed beforehand in our DFT code's HSE06. The runs have the one k-point (¼, ¼, ¼). The electron leaves the cell, and the hole's periodic images are removed by this study's own solution of Komsa and Pasquarello's model, with the layers' calculated optical permittivities. That leaves a lone hole at its nearest interface, with the thick layer on each side going on for ever, and with any layer of under 8.5 Å between them as it is. No layer has free carriers. The defect has the lowest form that a search found near its site, from starts that were built by rule or proposed by learned potentials. It's named as it was built, and its bonds show what it became. Only a few of the added and near atoms have a hole. Most near ones were picked for a bond to an added atom or for the largest change of their potential in our DFT code, so they aren't typical. Each charge has the spin that a search for lower electronic states found in our DFT code, and keeps it with the hole. Of the charges that stayed at the defect, those given are up to three that HSE06 has lowest as the Fermi level crosses the gap of Si₀.₂₅Ge₀.₇₅, with the one at its top, and the neutral one of a bare O vacancy. None under −4 was tried, and those over +4 only for some impurities and added protons. The defect's own images are removed by that model too, with static permittivities, and its cell is lined up with the clean stack at the far atoms. The PAW files are Ge_d_GW, H, O and Si_GW. VASP's warning from BRMIX comes once, as a charged cell's run starts from neutral atoms' densities, and is harmless there. Where mixing didn't settle, a run went on by direct minimisation, and any error from FEXCP is that first try's.", "known_errors": "Against measurements, this study's HSE06 values (r²SCAN's at metals) were off on average by 0.32 eV (28.4%) in 55 shifts of atoms at interfaces or defects (with the right sign in 50 of the 51 of 0.3 eV or more), 0.33 eV (12.1%) in 16 shifts between layers (with the right sign in 16 of the 16 of 0.3 eV or more) and 0.42 eV (42% of a typical shift of 1 eV) in 38 lines counted from another element's or from a metal's Fermi level. Our marks are 25% with nine right signs in ten for each of the first two groups, and 0.5 eV for the third. By those, the first misses. Without GeO₂'s values, whose miss led us to change Ge's PAW file, the first group was 0.29 eV (26.6%) off, and the first misses. 49 more measured values have no calculated one. A measured peak's assignment to a bonding is itself often inferred, and some were measured on another shell, as Ga's and Ge's 3d. Of the shifts in the first two groups, Ge's 5 were 0.70 eV (39%) off, too small; O's 12 were 0.50 eV (32.1%) off. As a test of the frozen core, HSE06's shifts between gas molecules were set against all-electron ΔSCF in PySCF: Ge 2p was, on average over 4 shifts, 0.04 eV (1%) too large; O 1s was, on average over 15 shifts, 0.02 eV (1%) off. In r²SCAN, a cell of twice the area moved six shifts in three clean stacks by up to 0.04 eV (4% of a shift of 1 eV), and a 4 × 4 mesh of k-points by up to 0.01. A shift between two layers includes this model's interface dipole. Its error can only be judged from the band offsets, which have the functional's own error too. In our DFT code's HSE06 its barrier for electrons from Si₀.₂₅Ge₀.₇₅ into amorphous SiO₂, as a mean over its interfaces, is 0.81 eV (26%) under one laboratory's measurement. Over this study's defects the size checks average 0.02, 0.03 and 0.07 eV at charges 0, ±1 and ±2 (about 9, 3 and 6% of the initial-state changes), though far-reaching forms have none. At ±3 and ±4, where few have one, the correction for the defect's images averages 0.4 eV (25%). No higher charge has one, so those are the least sure. ", "notes": ["An unpaired electron splits the lines of the atoms that it lies on, and the values are of the mean.", "No value is given where it wasn't run, as r²SCAN's hole had drawn electrons into an empty level. That is so in HSE06 for Ge100 in charge 0.", "No value is given where the hole pulls an empty level under the filled ones, and draws electrons into it, which sudden photoemission need not do. That is so in r²SCAN and PBEsol for Ge100 in charge 0."], "conventions": "A shift is positive where the binding energy is higher, and counts from a layer's mean line in the clean stack: Ge 2p from that of the Si₀.₂₅Ge₀.₇₅ and O 1s from that of the amorphous SiO₂. A mean line is that of the layer's regular inner atoms, with their mean initial state and the mean screening of up to three of them. A shift's initial-state part is that of the core's Kohn–Sham level in the ground state, and its final-state part is the rest, which comes from how the hole is screened. Each binding energy is calculated as a difference from the same line in a gas, and put on an absolute scale by the measured O 1s at 539.9 eV in H₂O (as given in Huang, J. Chem. Theory Comput., 20, 7990, 2024). A shift uses no measured value. The valence edge of Si₀.₂₅Ge₀.₇₅ is its bulk's, at the layer's middle in the clean stack, in each functional's own bands, and a crystal's includes spin–orbit coupling. Its distance from this cell's last filled level is our DFT code's, with r²SCAN's for PBEsol. A measurement from the Fermi level is higher by that level's height over the edge. An IAO charge is an atom's charge in our DFT code's intrinsic atomic orbitals, in HSE06, without the hole. Atoms keep their numbers in the clean stack. A depth counts from the plane that divides two layers, which an interface's own atoms can lie on either side of. Both interfaces are relaxed Si₀.₂₅Ge₀.₇₅(001) under SiO₂. Added atoms follow the last. A change is an atom's binding energy with the defect, less its own in the clean stack. Places in Å count from the defect's centre, with z across the layers. A size check is what a cell of twice the area, relaxed again, would add to a line's initial-state part, going by the potential at that atom in our DFT code's HSE06. The values don't include it.", "mean_lines_of_the_clean_stack": [{"line": "Ge 2p", "layer": "Si₀.₂₅Ge₀.₇₅", "inner_atoms": 56, "of_which_a_hole_counts_in_the_mean": 1, "shift_eV": "the zero", "Ge 2p binding energy from the valence edge of Si₀.₂₅Ge₀.₇₅, less that of gaseous GeH₄ from the vacuum, eV": {"HSE06": -7.66, "r²SCAN": -7.57, "PBEsol": -7.34}, "standard_deviation_of_their_initial_state_shifts_in_PBEsol_eV": 0.05, "slope_of_the_layer's_initial_state_shifts_along_z_in_PBEsol_eV_per_nm": 0.03, "part of the line that is screening by the other layers, in the continuum model, eV": 0.02}, {"line": "O 1s", "layer": "amorphous SiO₂", "inner_atoms": 32, "of_which_a_hole_counts_in_the_mean": 3, "shift_eV": "the zero", "O 1s binding energy from the valence edge of Si₀.₂₅Ge₀.₇₅, eV": {"HSE06": 532.89, "r²SCAN": 533.16, "PBEsol": 533.29}, "standard_deviation_of_their_initial_state_shifts_in_PBEsol_eV": 0.12, "slope_of_the_layer's_initial_state_shifts_along_z_in_PBEsol_eV_per_nm": 0.03, "part of the line that is screening by the other layers, in the continuum model, eV": -0.24}], "the_same_atoms_in_the_clean_stack": [{"atom": "Ge100", "place": "1.4 Å into the Si₀.₂₅Ge₀.₇₅ from interface 1", "bonds_angstrom": {"H107": 1.526, "Si92": 2.371, "Si97": 2.432, "Ge93": 2.452}, "iao_charge": 0.01, "Ge 2p shift, eV": {"HSE06": -0.15, "r²SCAN": -0.13, "PBEsol": -0.15}, "parts_of_PBEsol's_shift_eV": {"initial_state": -0.31, "final_state": 0.16}}, {"atom": "O195", "place": "0.4 Å into the amorphous SiO₂ from interface 1", "bonds_angstrom": {"Si117": 1.619, "Si97": 1.669}, "bond_angles_degrees": [119], "iao_charge": -0.9, "O 1s shift, eV": {"HSE06": -1.33, "r²SCAN": -1.35, "PBEsol": -1.32}, "parts_of_PBEsol's_shift_eV": {"initial_state": -0.15, "final_state": -1.17}}], "with_the_defect": [{"charge": "0", "net_spin_moment_mu_B": 1, "hirshfeld_spins_in_dft's_HSE06": {"Ge100": 0.53}, "Fermi levels at which our DFT code's HSE06 has it lowest of the charges that stayed at the defect, in eV over the valence edge of Si₀.₂₅Ge₀.₇₅ where that layer comes nearest, in a gap of 0.83 eV": [0.0, 0.51], "place": "1.4 Å into the Si₀.₂₅Ge₀.₇₅ from interface 1", "atoms_with_a_hole": [{"atom": "Ge100", "which": "0.0 Å from the defect's centre", "place": "1.4 Å into the Si₀.₂₅Ge₀.₇₅ from interface 1", "bonds_angstrom": {"Si92": 2.375, "Si97": 2.433, "Ge93": 2.45}, "bond_angles_degrees": [102, 109, 120], "iao_charge": -0.05, "size_check_eV": 0.0}, {"atom": "O195", "which": "3.1 Å from the defect's centre", "place": "0.4 Å into the amorphous SiO₂ from interface 1", "bonds_angstrom": {"Si117": 1.619, "Si97": 1.671}, "bond_angles_degrees": [119], "iao_charge": -0.9, "O 1s shift, eV": {"HSE06": -1.37, "r²SCAN": -1.39, "PBEsol": -1.37}, "parts_of_PBEsol's_shift_eV": {"initial_state": -0.16, "final_state": -1.21}, "change_eV": {"HSE06": -0.04, "r²SCAN": -0.05, "PBEsol": -0.05}, "parts_of_PBEsol's_change_eV": {"initial_state": -0.01, "final_state": -0.04}, "size_check_eV": 0.0}], "near_atoms_angstrom": {"Ge100": [0.0, 0.0, 0.0], "Si92": [-1.13, -1.8, -1.07], "Si97": [-1.74, 1.69, 0.11], "Ge93": [1.99, 0.99, -1.03], "O195": [-1.92, 1.64, 1.77], "O183": [0.57, 2.44, 1.96], "Ge82": [0.54, 2.44, -2.43], "Ge83": [-2.39, -0.42, -2.57], "O201": [2.68, -1.84, 1.41], "Si117": [-0.86, 2.43, 2.7], "O156": [1.37, -0.7, 3.41], "Si99": [-2.97, -2.54, 0.25], "Si90": [-0.92, 3.71, -0.97], "Ge89": [-3.71, 0.97, -1.05], "Ge84": [0.34, -3.2, -2.37], "Ge74": [-0.89, 1.0, -3.86], "Ge87": [3.3, -0.47, -2.45]}, "PBEsol's initial-state changes of the near atoms' lines, with no hole, eV": {"Ge100 2p": 0.05, "Si92 2p": 0.06, "Si97 2p": -0.02, "Ge93 2p": 0.03, "O195 1s": -0.01, "O183 1s": 0.01, "Ge82 2p": 0.03, "Ge83 2p": 0.03, "O201 1s": -0.01, "Si117 2p": -0.01, "O156 1s": -0.01, "Si99 2p": 0.01, "Si90 2p": 0.0, "Ge89 2p": 0.0, "Ge84 2p": 0.01, "Ge74 2p": 0.0, "Ge87 2p": 0.01}}, {"charge": "−1", "net_spin_moment_mu_B": 0, "Fermi levels at which our DFT code's HSE06 has it lowest of the charges that stayed at the defect, in eV over the valence edge of Si₀.₂₅Ge₀.₇₅ where that layer comes nearest, in a gap of 0.83 eV": [0.51, 0.83], "place": "0.9 Å into the Si₀.₂₅Ge₀.₇₅ from interface 1", "atoms_with_a_hole": [{"atom": "Ge100", "which": "0.0 Å from the defect's centre", "place": "0.9 Å into the Si₀.₂₅Ge₀.₇₅ from interface 1", "bonds_angstrom": {"Si92": 2.417, "Si97": 2.477, "Ge93": 2.51}, "bond_angles_degrees": [93, 98, 105], "iao_charge": -0.23, "Ge 2p shift, eV": {"HSE06": -1.44, "r²SCAN": -1.4, "PBEsol": -1.22}, "parts_of_PBEsol's_shift_eV": {"initial_state": -1.27, "final_state": 0.05}, "change_eV": {"HSE06": -1.28, "r²SCAN": -1.27, "PBEsol": -1.07}, "parts_of_PBEsol's_change_eV": {"initial_state": -0.96, "final_state": -0.11}, "size_check_eV": 0.0}, {"atom": "O195", "which": "3.1 Å from the defect's centre", "place": "0.4 Å into the amorphous SiO₂ from interface 1", "bonds_angstrom": {"Si117": 1.612, "Si97": 1.681}, "bond_angles_degrees": [119], "iao_charge": -0.9, "O 1s shift, eV": {"HSE06": -1.91, "r²SCAN": -1.89, "PBEsol": -1.78}, "parts_of_PBEsol's_shift_eV": {"initial_state": -0.57, "final_state": -1.21}, "change_eV": {"HSE06": -0.57, "r²SCAN": -0.55, "PBEsol": -0.47}, "parts_of_PBEsol's_change_eV": {"initial_state": -0.43, "final_state": -0.04}, "size_check_eV": -0.02}], "near_atoms_angstrom": {"Ge100": [0.0, 0.0, 0.0], "Si92": [-1.14, -1.53, -1.48], "Si97": [-1.73, 1.75, -0.3], "Ge93": [1.81, 1.04, -1.39], "O195": [-2.03, 1.86, 1.35], "O183": [0.49, 2.68, 1.58], "O201": [2.66, -1.7, 1.03], "O156": [1.37, -0.52, 3.05], "Si117": [-0.95, 2.61, 2.29], "Si99": [-3.0, -2.37, -0.21], "Ge82": [0.5, 2.57, -2.83], "Ge83": [-2.46, -0.27, -3.0], "Si123": [2.81, -1.07, 2.51], "O182": [-2.84, -2.51, 1.45], "Ge84": [0.25, -3.01, -2.78], "Si101": [3.32, 2.5, -0.14], "Si90": [-0.98, 3.81, -1.39]}, "PBEsol's initial-state changes of the near atoms' lines, with no hole, eV": {"Ge100 2p": -0.96, "Si92 2p": -0.47, "Si97 2p": -0.48, "Ge93 2p": -0.48, "O195 1s": -0.43, "O183 1s": -0.32, "O201 1s": -0.23, "O156 1s": -0.27, "Si117 2p": -0.33, "Si99 2p": -0.32, "Ge82 2p": -0.33, "Ge83 2p": -0.33, "Si123 2p": -0.22, "O182 1s": -0.28, "Ge84 2p": -0.29, "Si101 2p": -0.31, "Si90 2p": -0.3}}], "agreement_of_the_functionals_on_the_changes": {"margin": 0.1, "all methods": {"on_each_atom's_sign": {"agree": 2, "disagree": 0, "too_close_to_tell": 1}, "on_each_pair's_order": {"agree": 3, "disagree": 0}}, "r²SCAN against HSE06": {"on_each_atom's_sign": {"agree": 2, "disagree": 0, "too_close_to_tell": 1}, "on_each_pair's_order": {"agree": 3, "disagree": 0}, "mean_difference": 0.00667, "mean_absolute_difference_as_percent_of_the_mean_size": 2.1, "mean_absolute_difference_in_changes_between_atoms_as_percent_of_their_mean_size": 2.4}, "PBEsol against HSE06": {"on_each_atom's_sign": {"agree": 2, "disagree": 0, "too_close_to_tell": 1}, "on_each_pair's_order": {"agree": 3, "disagree": 0}, "mean_difference": 0.1, "mean_absolute_difference_as_percent_of_the_mean_size": 16.9, "mean_absolute_difference_in_changes_between_atoms_as_percent_of_their_mean_size": 17.7}}, "median minutes for one hole on 32 CPUs, with each functional starting from the last one's orbitals": {"PBEsol": 6.6, "r²SCAN": 8.0, "HSE06": 44.9}, "run_times": ["single points of the ground state in VASP, in PBEsol, then r²SCAN, then HSE06, 3 runs (211 to 212 atoms): 3,117 to 6,462 s each on 32 vCPUs (AMD EPYC).", "single points with a core hole in VASP, in PBEsol, then r²SCAN, then HSE06, 9 runs (211 to 212 atoms): 2,926 to 7,157 s each on 32 vCPUs (AMD EPYC).", "single points with a core hole in VASP, in PBEsol, then r²SCAN (211 atoms): 1,199 s on 32 vCPUs (AMD EPYC)."]}